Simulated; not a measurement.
{"formula": "Sr5Mn3O12F", "space_group": "P6_3/m", "property": "band gap", "method": {"name": "HSE06, without phonons or spin–orbit coupling", "program": "dft", "known_error": "In our tests on 44 magnetic insulators of 3d metals, HSE06 missed the measured gap, mostly an edge of absorption, by 0.7 eV on average, and was usually too wide."}, "notes": ["HSE06's band edges were sought on its k-mesh, at points where the ground state's bands lie at or near their edges, and where its own levels pointed to a narrower gap. So a place that symmetry doesn't fix is usually taken from those bands, and is only rough.", "Excitations within a partly filled d shell can absorb light far below this gap.", "Coordinates of k are in the reciprocal axes of the conventional cell.", "The remaining notes are on the crystal's structure and ground state.", "r²SCAN+U can choose the wrong magnetic order, or give one to a crystal that really has none."], "caution": "The crystal's structure or ground state is in some doubt; see the notes after the results.", "structure": {"cell": {"a": 9.925, "c": 7.433}, "sites": [["Sr", "4f", "1/3", "2/3", 0.0017], ["Sr", "6h", 0.2508, 0.011, 0.25], ["Mn", "6h", 0.0304, 0.6321, 0.25], ["O", "6h", 0.126, 0.5307, 0.25], ["O", "6h", 0.482, 0.3169, 0.25], ["O", "12i", 0.0934, 0.7506, 0.0695], ["F", "2a", 0, 0, 0.25]], "relaxed_in": "r²SCAN+U (U = 1.7 eV on Mn)", "starting_structure": "a guess, made by putting other elements into another crystal's structure, and relaxing or resizing it with learned potentials"}, "values": {"band_gap_eV": 3.57, "gap_type": "direct", "valence_top_at": "near k = (0.07, 0.13, 0)", "conduction_bottom_at": "near k = (0.07, 0.13, 0)", "least_direct_gap_eV": 3.57, "sizes_of_the_largest_moments_within_atomic_spheres_μB": {"Mn": 1.57}}, "ground_state": {"method": "r²SCAN+U", "program": "dft", "energy_above_hull_meV_per_atom": 4, "band_gap_eV": 2.13, "magnetic_order": "ferromagnetic", "kind_of_order_is_decided_in_this_method": false}, "notes_on_the_results": {"notes": ["Both edges belong to the majority spin.", "The valence bands are as high at K, to within 0.01 eV.", "The conduction bands are as low at Γ, to within 0.01 eV.", "The remaining notes are on the crystal's structure and ground state.", "The magnetic order is undecided, since the lowest states are too close to rank with confidence.", "The gap depends on the order: in r²SCAN+U and on the same k-points, another state, with opposed spins and no net moment, has a gap that is 0.07 eV wider."]}, "run_times": {"this_property": ["HSE06 single point with band energies (42 atoms, 3×3×3 k-mesh, bands at 5 k-points, spin-polarised): 4.3 min on 32 vCPUs (Intel Xeon)."]}}